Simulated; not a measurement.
{"formula": "Li4CuAt5", "space_group": "R3m", "property": "spin–orbit splittings at the band edges", "method": {"name": "r²SCAN with spin–orbit coupling", "program": "dft", "known_error": "In our tests on 11 semiconductors with no atom heavier than tellurium, r²SCAN's split-off energies were typically 5% under the measured ones (in Carrier and Wei, arXiv:cond-mat/0403409), while its gaps are usually too narrow, and its spin splittings have had only one test against measurement (Sakano et al., arXiv:1205.3005)."}, "notes": ["The bands, and so the gap, were made self-consistent with spin–orbit coupling, with no atom moved.", "Coordinates of k are in the reciprocal axes of the conventional cell.", "The remaining notes are on the crystal's structure and ground state.", "Nearly all the compounds of At from which the hull is built are copies of like elements' compounds, so a missing competing phase is likelier than usual.", "Spin–orbit coupling, left out unless a result names it, is strong in At. In our r²SCAN tests it raised four astatides' formation energies by 0.2 eV per At atom, lowered KAtF₄'s by as much, and narrowed the astatides' gaps by up to 0.9 eV.", "The gap in r²SCAN+rVV10 is typically 20 to 30% too narrow, by our tests.", "With spin–orbit coupling a gap in r²SCAN+rVV10 is usually too narrow, so it needn't be nearer the real one than the gap without."], "caution": "Some of these results are doubtful; see the notes after them.", "structure": {"cell": {"a": 4.553, "c": 56.582}, "sites": [["Li", "3a", 0, 0, 0], ["Li", "3a", 0, 0, 0.1974], ["Li", "3a", 0, 0, 0.4015], ["Li", "3a", 0, 0, 0.5985], ["Cu", "3a", 0, 0, 0.8003], ["At", "3a", 0, 0, 0.1472], ["At", "3a", 0, 0, 0.3514], ["At", "3a", 0, 0, 0.5484], ["At", "3a", 0, 0, 0.7523], ["At", "3a", 0, 0, 0.9499]], "relaxed_in": "r²SCAN+rVV10", "starting_structure": "a guess, made by putting other elements into another crystal's structure, with its cell estimated from like compounds, by learned potentials and a fit to DFT's volumes"}, "values": {"r²SCAN_gap_without_the_coupling_eV": 1.54, "r²SCAN_gap_with_the_coupling_eV": 1.13, "valence_top_at": "near k = (0, 0, 0.04)", "conduction_bottom_at": "near k = (0, 0, 0.04)", "valence_spin_splitting_meV": 0, "valence_spin_splitting_coefficient_α_eV_Å": "under 0.05", "conduction_spin_splitting_meV": 1, "conduction_spin_splitting_coefficient_α_eV_Å": 0.15}, "ground_state": {"method": "r²SCAN+rVV10", "program": "dft", "energy_above_hull_meV_per_atom": 31, "magnetic_order": "none"}, "notes_on_the_results": {"notes": ["Without the coupling, the valence edge at Γ has three levels within 420 meV. With it, the second pair of levels there lies 312 meV lower than the first, and the third 1.00 eV lower. The closest fit to one threefold level has a split-off energy of 766 meV. That doesn't count as a value, since levels so far apart may be unrelated, and fit by chance.", "Without the coupling, the conduction edge isn't a threefold level that lies clear of the other bands, so it gets no split-off energy.", "Spins at the valence edge: the band's two branches lie within 1 meV of each other. Near Γ they have no splitting that is linear in k, or one with a coefficient under 0.05 eV Å.", "Spins at the conduction edge: the band's two branches lie 1.2 meV apart. The edge lies 0.005 Å⁻¹ from Γ, where time reversal makes them meet, and under 1 meV lower than the band there. Near Γ they part by 2αk, with a linear coefficient α of 0.15 eV Å across [0 0 1] and next to nothing along it. The spins circle round the point at right angles to k, in Rashba's pattern. Their component along any one axis makes up at most 50% of their squared length, with each direction of k weighted by its splitting squared. Rashba's pattern makes up 100% of the spins' squared length, with the same weights."]}, "run_times": {"this_property": ["r²SCAN single point, 2 runs (10 atoms): 19 s (25 k-points) and 36 s (128 k-points) on 4 vCPUs (Intel Xeon).", "r²SCAN single point with band energies, 2 runs (10 atoms, 25 k-points): 27 s (bands at 8 k-points) and 54 s (bands at 35 k-points) on 4 vCPUs (Intel Xeon).", "r²SCAN+SOC single point with band energies (10 atoms, 25 k-points, with a search for the band edges over many further k-points): 4.4 min on 16 vCPUs (Intel Xeon).", "Together these used 80 vCPU-minutes."]}}